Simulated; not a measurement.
{"formula": "Mn5Si3", "space_group": "P6_3/mcm", "property": "lattice thermal conductivity", "of": {"temperature_K": 300}, "method": {"name": "the phonons' Boltzmann equation with three-phonon, four-phonon and isotope scattering but none by electrons or spins, and wave-like tunnelling between branches, on forces from r²SCAN", "program": "The DFT code, phono3py 4.13 and FourPhonon 1.3, with our own scripts for the force constants", "known_error": "In our test on six metals, against the lattice's part in published calculations that have the electrons' scattering, three came within 15% and three were about 2 to 4 times too high, and four carbides and nitrides that we checked for their high values were 4 to 9 times too high."}, "notes": ["The conductivity is a mean over directions, for the perfect lattice as it is at 0 K, whether or not that survives to this temperature.", "The force constants were fitted to the forces in 54 randomly displaced supercells, without the long-range forces of Born charges, which need a gap.", "The forces are those of the ferromagnetic state that was calculated, at 0 K. Heat that the spins carry is left out, and so is their scattering of phonons. That scattering would lower the lattice's part, above all where the spins are disordered.", "In r²SCAN the crystal has no gap, or one of under 0.1 eV. Heat that electrons carry, which is most of a good metal's, is left out, and so is their scattering of phonons. In our test, InAs, InSb and black phosphorus, whose calculated gaps are under 0.1 eV, came within 13% of their measured conductivities. Cu, TiC and θ-TaN came within 15% of the lattice's part in published calculations that have that scattering, but W was 4 times as high. Al was about 2 to 3.5 times as high as published even without it. TiN, HfN, TaC and NbC, which were checked for their high values, were 4 to 9 times as high as published lattice parts.", "The strongest bonds set the cubic forces' share, which says little of a loosely held atom.", "The carriers' medians are weighted by the heat that each mode carries, and that of the free path needn't be the product of the other two. These medians follow whichever modes still carry the heat, so more scattering can raise them.", "Branches are counted from the lowest at each wavevector.", "The phonons' mesh has 441 wavevectors, and a listed mode's share of the heat is that of all its equivalent wavevectors together. The modes nearest Γ also stand for the longer waves that the mesh misses, so their shares, and those of the lowest frequencies, depend on the mesh.", "Tunnelling between branches is in the conductivity, and is left out of the shares of the heat and of the medians. Tunnelling isn't calculated again for any figure in grains, with one isotope or without four-phonon scattering.", "The grains' walls are taken to scatter every phonon.", "The heat capacity and the diffusivity too are the vibrations' alone.", "The supercells' electrons are smeared by 0.2 eV, which weakens any anomaly that comes from the Fermi surface.", "Wavevectors q are in the reciprocal axes of the conventional cell.", "The remaining notes are on the crystal's structure and ground state.", "r²SCAN can give a metal moments that are too large, or that the real one lacks, and can choose the wrong order.", "r²SCAN's large moments on Mn made several metals' volumes over 5% too large in our tests."], "values": {"conductivity_W_per_m_K": 8.5, "conductivity_by_axis_W_per_m_K": {"a": 7.0, "b": 7.0, "c": 12}, "isotopically_pure_conductivity_W_per_m_K": 8.6, "conductivity_in_100_nm_grains_W_per_m_K": 6.1, "lattice_thermal_diffusivity_mm2_per_s": 3.0, "isochoric_heat_capacity_MJ_per_m3_K": 2.87, "heat_carriers": {"median_free_path_nm": 23, "median_speed_km_per_s": 3.3, "median_lifetime_ps": 7.5, "percent_of_heat_capacity_that_carries_half_the_heat": 1.5}, "frequency_below_which_heat_is_carried_cm-1": {"50%": 93, "90%": 213}, "percent_of_heat_by_frequency_cm-1": {"0 to 50": 12, "50 to 100": 42, "100 to 150": 24, "150 to 200": 10, "200 to 250": 6, "250 to 300": 3, "over 300": 3}, "percent_of_heat_by_branch": {"1": 20, "2": 21, "3": 22, "4": 2, "5": 6, "6": 2, "7 to 48": 27}, "modes_that_carry_the_most_heat": [{"branch": 3, "at": "q = (1/7, 0, 0)", "equivalent_wavevectors": 6, "frequency_cm-1": 54, "speed_km_per_s": 6.6, "lifetime_ps": 27, "percent_of_heat": 7.2}, {"branch": 3, "at": "q = (1/7, 0, 1/9)", "equivalent_wavevectors": 12, "frequency_cm-1": 69, "speed_km_per_s": 5.8, "lifetime_ps": 14, "percent_of_heat": 5.2}, {"branch": 2, "at": "q = (1/7, 0, 1/9)", "equivalent_wavevectors": 12, "frequency_cm-1": 52, "speed_km_per_s": 4.5, "lifetime_ps": 17, "percent_of_heat": 3.6}, {"branch": 1, "at": "q = (1/7, 0, 0)", "equivalent_wavevectors": 6, "frequency_cm-1": 28, "speed_km_per_s": 3.5, "lifetime_ps": 45, "percent_of_heat": 3.2}, {"branch": 2, "at": "q = (1/7, 0, 0)", "equivalent_wavevectors": 6, "frequency_cm-1": 29, "speed_km_per_s": 3.6, "lifetime_ps": 35, "percent_of_heat": 2.8}, {"branch": 1, "at": "q = (1/7, 0, 1/9)", "equivalent_wavevectors": 12, "frequency_cm-1": 40, "speed_km_per_s": 3.6, "lifetime_ps": 19, "percent_of_heat": 2.6}, {"branch": 3, "at": "q = (0, 0, 1/9)", "equivalent_wavevectors": 2, "frequency_cm-1": 56, "speed_km_per_s": 6.9, "lifetime_ps": 22, "percent_of_heat": 2.2}, {"branch": 3, "at": "q = (1/7, 1/7, 0)", "equivalent_wavevectors": 6, "frequency_cm-1": 90, "speed_km_per_s": 5.8, "lifetime_ps": 12, "percent_of_heat": 1.9}], "heat_capacity_weighted_anharmonic_linewidth_percent_of_frequency": 1.0, "cubic_forces_at_classical_thermal_displacements_percent_of_harmonic": 14, "four_phonon_percent_of_heat_carrying_phonons_scattering": 9, "tunnelling_percent_of_conductivity": 4}, "measured": ["Measured: thermal conductivity 6.69 W/(m K) (293 K).", "Measured: thermal conductivity 6.699 W/(m K) (293 K)."], "structure": {"cell": {"a": 6.961, "c": 4.822}, "sites": [["Mn", "4d", "1/3", "2/3", 0], ["Mn", "6g", 0.2429, 0, 0.25], ["Si", "6g", 0.5999, 0, 0.25]], "relaxed_in": "r²SCAN", "starting_structure": "a measured one from the Crystallography Open Database"}, "ground_state": {"method": "r²SCAN", "program": "dft", "energy_above_hull_meV_per_atom": 0, "magnetic_order": "ferromagnetic"}, "notes_on_the_results": {"notes": ["The conductivity would be 11% higher without four-phonon scattering, and 1% higher in the relaxation-time approximation.", "Our own correction for the longest sound waves, which phono3py's mesh samples poorly, gives 12% of the conductivity.", "A separate calculation of its harmonic spectrum, by frozen waves, found no imaginary mode at its own wavevectors."]}, "run_times": {"this_property": ["Drawing of randomly displaced supercells: 1 s on 4 vCPUs (AMD EPYC).", "r²SCAN single point, 58 runs (spin-polarised): from 49 s (48 atoms, 3×3×3 k-mesh) to 3.6 min (80 atoms, 50 k-points) on 16 vCPUs (AMD EPYC), summing to 85 min.", "phono3py and FourPhonon, phonon Boltzmann transport with three-phonon scattering and randomly sampled four-phonon processes, after a fit of force constants to given forces (16 atoms, 441 three-phonon q-points): 1.7 min on 16 vCPUs (AMD EPYC).", "Together these used 23 vCPU-hours."]}}